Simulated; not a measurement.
{"formula": "C5H11MnNO6", "space_group": "Cc", "property": "infrared spectrum", "method": {"name": "r²SCAN+U+rVV10 (U = 1.7 eV on Mn), from the harmonic vibrations at Γ and the Born charges, with those charges from Berry phases, and with the electronic permittivity in HSE06", "program": "dft", "known_error": "In our tests of r²SCAN on 200 measured infrared and Raman lines of 41 crystals, half of the frequencies were within 1.6% and nine in ten within 7%, soft ones worst, but no intensity was compared with a measurement; none of those tests was on a magnet."}, "notes": ["In our tests HSE06's electronic permittivity was 5% below the measured one in MnO, and 7 to 25% below PBEsol+U's in four oxides.", "By symmetry, the optical modes are 70A′ + 71A″, seen in both Raman and infrared spectra.", "Only a few kinds of bond are examined in naming a mode's motion, so it may also stretch others.", "The lines are at their harmonic, transverse frequencies. Stability away from Γ wasn't calculated. Intensities are areas, averaged over directions and for a mole of the formula as it's written. A relative one has the largest as 100. Brackets give the direction of the field that is absorbed. Only the main shares of the kinetic energy are given.", "Harmonic stretches of bonds to H lie several per cent above the real ones.", "The remaining notes are on the crystal's structure and ground state.", "In our tests on oxides of divalent Mn or Ni, the gap in r²SCAN with a U was mostly too narrow, by up to 1.8 eV.", "r²SCAN+U+rVV10 can choose the wrong magnetic order, or give one to a crystal that really has none."], "caution": "Some of these results are doubtful; see the notes after them.", "values": {"infrared_active_lines": 141, "strongest_line_cm-1": 3008, "its_intensity_km_per_mol": 1545, "total_intensity_km_per_mol": 10240, "highest_polar_longitudinal_frequency_cm-1": 3168, "lines": [{"frequency_cm-1": 52, "symmetry": "A′ (⊥ b)", "relative_intensity": 0, "raman_active": true, "kinetic_energy": "O 47%, C 28%, H 16%"}, {"frequency_cm-1": 60, "symmetry": "A″ (∥ b)", "relative_intensity": 0, "raman_active": true, "kinetic_energy": "C 45%, N 26%, H 21%", "motion": "shifts C₂H₈N groups"}, {"frequency_cm-1": 63, "symmetry": "A′ (⊥ b)", "relative_intensity": 0, "raman_active": true, "kinetic_energy": "O 40%, C 35%, H 17%"}, {"frequency_cm-1": 76, "symmetry": "A″ (∥ b)", "relative_intensity": 0, "raman_active": true, "kinetic_energy": "O 68%, C 21%", "motion": "shifts HCO₂ groups"}, {"frequency_cm-1": 76, "symmetry": "A′ (⊥ b)", "relative_intensity": 0, "raman_active": true, "kinetic_energy": "C 40%, O 28%, H 15%"}, {"frequency_cm-1": 81, "symmetry": "A″ (∥ b)", "relative_intensity": 0, "raman_active": true, "kinetic_energy": "C 37%, O 34%, H 16%"}, {"frequency_cm-1": 88, "symmetry": "A″ (∥ b)", "relative_intensity": 0, "raman_active": true, "kinetic_energy": "C 50%, H 26%, O 21%", "motion": "turns C₂H₈N groups"}, {"frequency_cm-1": 92, "symmetry": "A′ (⊥ b)", "relative_intensity": 0, "raman_active": true, "kinetic_energy": "O 45%, C 36%"}, {"frequency_cm-1": 99, "symmetry": "A′ (⊥ b)", "relative_intensity": 0, "raman_active": true, "kinetic_energy": "C 33%, O 28%"}, {"frequency_cm-1": 101, "symmetry": "A″ (∥ b)", "relative_intensity": 0, "raman_active": true, "kinetic_energy": "O 40%, C 36%, H 16%"}, {"frequency_cm-1": 103, "symmetry": "A″ (∥ b)", "relative_intensity": 0, "raman_active": true, "kinetic_energy": "C 43%, O 25%"}, {"frequency_cm-1": 107, "symmetry": "A′ (⊥ b)", "relative_intensity": 0, "raman_active": true, "kinetic_energy": "O 42%, C 35%"}, {"frequency_cm-1": 109, "symmetry": "A″ (∥ b)", "relative_intensity": 0, "raman_active": true, "kinetic_energy": "O 60%, C 19%", "motion": "shifts HCO₂ groups"}, {"frequency_cm-1": 110, "symmetry": "A′ (⊥ b)", "relative_intensity": 0, "raman_active": true, "kinetic_energy": "O 49%, C 29%, H 15%"}, {"frequency_cm-1": 114, "symmetry": "A″ (∥ b)", "relative_intensity": 0, "raman_active": true, "kinetic_energy": "O 77%", "motion": "turns HCO₂ groups"}, {"frequency_cm-1": 129, "symmetry": "A″ (∥ b)", "relative_intensity": 0, "raman_active": true, "kinetic_energy": "O 48%, C 32%, H 16%"}, {"frequency_cm-1": 131, "symmetry": "A′ (⊥ b)", "relative_intensity": 2, "raman_active": true, "kinetic_energy": "C 39%, O 32%, H 16%"}, {"frequency_cm-1": 134, "symmetry": "A′ (⊥ b)", "relative_intensity": 1, "raman_active": true, "kinetic_energy": "O 36%, C 26%, H 22%"}, {"frequency_cm-1": 136, "symmetry": "A″ (∥ b)", "relative_intensity": 0, "raman_active": true, "kinetic_energy": "O 53%, C 27%"}, {"frequency_cm-1": 140, "symmetry": "A′ (⊥ b)", "relative_intensity": 4, "raman_active": true, "kinetic_energy": "O 51%, C 24%"}, {"frequency_cm-1": 144, "symmetry": "A″ (∥ b)", "relative_intensity": 0, "raman_active": true, "kinetic_energy": "O 50%, C 28%", "motion": "shifts HCO₂ groups"}, {"frequency_cm-1": 151, "symmetry": "A′ (⊥ b)", "relative_intensity": 1, "raman_active": true, "kinetic_energy": "O 62%, Mn 25%"}, {"frequency_cm-1": 152, "symmetry": "A″ (∥ b)", "relative_intensity": 0, "raman_active": true, "kinetic_energy": "O 46%, Mn 22%, H 17%"}, {"frequency_cm-1": 161, "symmetry": "A′ (⊥ b)", "relative_intensity": 3, "raman_active": true, "kinetic_energy": "O 47%, H 32%, C 17%"}, {"frequency_cm-1": 166, "symmetry": "A′ (⊥ b)", "relative_intensity": 0, "raman_active": true, "kinetic_energy": "H 32%, C 32%, O 28%"}, {"frequency_cm-1": 168, "symmetry": "A′ (⊥ b)", "relative_intensity": 1, "raman_active": true, "kinetic_energy": "O 68%"}, {"frequency_cm-1": 168, "symmetry": "A″ (∥ b)", "relative_intensity": 0, "raman_active": true, "kinetic_energy": "O 52%, C 25%, H 18%"}, {"frequency_cm-1": 171, "symmetry": "A″ (∥ b)", "relative_intensity": 0, "raman_active": true, "kinetic_energy": "O 40%, C 31%, H 27%"}, {"frequency_cm-1": 177, "symmetry": "A′ (⊥ b)", "relative_intensity": 0, "raman_active": true, "kinetic_energy": "O 82%", "motion": "turns HCO₂ groups"}, {"frequency_cm-1": 180, "symmetry": "A″ (∥ b)", "relative_intensity": 0, "raman_active": true, "kinetic_energy": "O 47%, C 29%, H 21%"}, {"frequency_cm-1": 184, "symmetry": "A″ (∥ b)", "relative_intensity": 0, "raman_active": true, "kinetic_energy": "O 45%, H 27%, C 26%", "motion": "turns HCO₂ groups"}, {"frequency_cm-1": 187, "symmetry": "A′ (⊥ b)", "relative_intensity": 0, "raman_active": true, "kinetic_energy": "O 34%, C 33%, H 28%", "motion": "turns HCO₂ groups"}, {"frequency_cm-1": 190, "symmetry": "A″ (∥ b)", "relative_intensity": 0, "raman_active": true, "kinetic_energy": "O 60%, C 25%"}, {"frequency_cm-1": 191, "symmetry": "A′ (⊥ b)", "relative_intensity": 1, "raman_active": true, "kinetic_energy": "O 45%, C 33%, H 21%"}, {"frequency_cm-1": 192, "symmetry": "A″ (∥ b)", "relative_intensity": 1, "raman_active": true, "kinetic_energy": "O 51%, C 20%, Mn 17%"}, {"frequency_cm-1": 199, "symmetry": "A′ (⊥ b)", "relative_intensity": 1, "raman_active": true, "kinetic_energy": "O 41%, C 34%, H 24%", "motion": "turns HCO₂ groups"}, {"frequency_cm-1": 202, "symmetry": "A″ (∥ b)", "relative_intensity": 0, "raman_active": true, "kinetic_energy": "O 38%, H 34%, C 25%"}, {"frequency_cm-1": 207, "symmetry": "A′ (⊥ b)", "relative_intensity": 2, "raman_active": true, "kinetic_energy": "O 46%, C 21%, H 18%"}, {"frequency_cm-1": 213, "symmetry": "A″ (∥ b)", "relative_intensity": 2, "raman_active": true, "kinetic_energy": "H 34%, C 31%, O 30%", "motion": "turns HCO₂ groups"}, {"frequency_cm-1": 214, "symmetry": "A′ (⊥ b)", "relative_intensity": 2, "raman_active": true, "kinetic_energy": "H 49%, Mn 18%, O 18%"}, {"frequency_cm-1": 219, "symmetry": "A″ (∥ b)", "relative_intensity": 0, "raman_active": true, "kinetic_energy": "H 52%, O 26%, C 16%"}, {"frequency_cm-1": 227, "symmetry": "A′ (⊥ b)", "relative_intensity": 2, "raman_active": true, "kinetic_energy": "O 39%, H 28%, C 19%"}, {"frequency_cm-1": 228, "symmetry": "A″ (∥ b)", "relative_intensity": 0, "raman_active": true, "kinetic_energy": "Mn 58%, O 27%"}, {"frequency_cm-1": 236, "symmetry": "A′ (⊥ b)", "relative_intensity": 0, "raman_active": true, "kinetic_energy": "O 45%, H 27%"}, {"frequency_cm-1": 239, "symmetry": "A″ (∥ b)", "relative_intensity": 0, "raman_active": true, "kinetic_energy": "Mn 38%, O 24%, H 23%"}, {"frequency_cm-1": 244, "symmetry": "A′ (⊥ b)", "relative_intensity": 3, "raman_active": true, "kinetic_energy": "O 36%, H 26%, Mn 22%"}, {"frequency_cm-1": 246, "symmetry": "A″ (∥ b)", "relative_intensity": 4, "raman_active": true, "kinetic_energy": "H 29%, O 28%, Mn 28%"}, {"frequency_cm-1": 261, "symmetry": "A″ (∥ b)", "relative_intensity": 0, "raman_active": true, "kinetic_energy": "O 82%", "motion": "turns HCO₂ groups"}, {"frequency_cm-1": 262, "symmetry": "A′ (⊥ b)", "relative_intensity": 0, "raman_active": true, "kinetic_energy": "O 65%"}, {"frequency_cm-1": 299, "symmetry": "A′ (⊥ b)", "relative_intensity": 11, "raman_active": true, "kinetic_energy": "O 70%, Mn 24%", "motion": "stretches Mn–O"}, {"frequency_cm-1": 306, "symmetry": "A″ (∥ b)", "relative_intensity": 9, "raman_active": true, "kinetic_energy": "O 66%, Mn 27%", "motion": "stretches Mn–O"}, {"frequency_cm-1": 309, "symmetry": "A′ (⊥ b)", "relative_intensity": 12, "raman_active": true, "kinetic_energy": "O 68%, Mn 28%", "motion": "stretches Mn–O"}, {"frequency_cm-1": 337, "symmetry": "A″ (∥ b)", "relative_intensity": 0, "raman_active": true, "kinetic_energy": "O 73%", "motion": "stretches Mn–O"}, {"frequency_cm-1": 349, "symmetry": "A′ (⊥ b)", "relative_intensity": 1, "raman_active": true, "kinetic_energy": "H 46%, N 42%", "motion": "bends C₂H₈N groups"}, {"frequency_cm-1": 351, "symmetry": "A″ (∥ b)", "relative_intensity": 5, "raman_active": true, "kinetic_energy": "H 37%, N 35%, O 24%"}, {"frequency_cm-1": 408, "symmetry": "A′ (⊥ b)", "relative_intensity": 0, "raman_active": true, "kinetic_energy": "C 40%, H 40%, N 19%", "motion": "bends C₂H₈N groups"}, {"frequency_cm-1": 410, "symmetry": "A″ (∥ b)", "relative_intensity": 0, "raman_active": true, "kinetic_energy": "H 40%, C 40%, N 19%", "motion": "bends C₂H₈N groups"}, {"frequency_cm-1": 789, "symmetry": "A′ (⊥ b)", "relative_intensity": 0, "raman_active": true, "kinetic_energy": "O 74%, C 23%", "motion": "bends HCO₂ groups"}, {"frequency_cm-1": 791, "symmetry": "A″ (∥ b)", "relative_intensity": 0, "raman_active": true, "kinetic_energy": "O 75%, C 23%", "motion": "bends HCO₂ groups"}, {"frequency_cm-1": 793, "symmetry": "A″ (∥ b)", "relative_intensity": 6, "raman_active": true, "kinetic_energy": "O 73%, C 22%", "motion": "bends HCO₂ groups"}, {"frequency_cm-1": 793, "symmetry": "A′ (⊥ b)", "relative_intensity": 6, "raman_active": true, "kinetic_energy": "O 73%, C 22%", "motion": "bends HCO₂ groups"}, {"frequency_cm-1": 798, "symmetry": "A″ (∥ b)", "relative_intensity": 4, "raman_active": true, "kinetic_energy": "O 74%, C 22%", "motion": "bends HCO₂ groups"}, {"frequency_cm-1": 800, "symmetry": "A′ (⊥ b)", "relative_intensity": 1, "raman_active": true, "kinetic_energy": "O 75%, C 23%", "motion": "bends HCO₂ groups"}, {"frequency_cm-1": 908, "symmetry": "A′ (⊥ b)", "relative_intensity": 0, "raman_active": true, "kinetic_energy": "C 51%, H 26%, N 23%", "motion": "stretches C–N symmetrically"}, {"frequency_cm-1": 909, "symmetry": "A″ (∥ b)", "relative_intensity": 0, "raman_active": true, "kinetic_energy": "C 51%, H 26%, N 23%", "motion": "stretches C–N symmetrically"}, {"frequency_cm-1": 946, "symmetry": "A′ (⊥ b)", "relative_intensity": 0, "raman_active": true, "kinetic_energy": "H 92%", "motion": "bends C₂H₈N groups"}, {"frequency_cm-1": 947, "symmetry": "A″ (∥ b)", "relative_intensity": 1, "raman_active": true, "kinetic_energy": "H 92%", "motion": "bends C₂H₈N groups"}, {"frequency_cm-1": 1041, "symmetry": "A′ (⊥ b)", "relative_intensity": 2, "raman_active": true, "kinetic_energy": "H 50%, C 31%, N 19%", "motion": "bends C₂H₈N groups"}, {"frequency_cm-1": 1042, "symmetry": "A″ (∥ b)", "relative_intensity": 0, "raman_active": true, "kinetic_energy": "H 48%, C 32%, N 20%", "motion": "bends C₂H₈N groups"}, {"frequency_cm-1": 1061, "symmetry": "A′ (⊥ b)", "relative_intensity": 0, "raman_active": true, "kinetic_energy": "H 85%", "motion": "bends C₂H₈N groups"}, {"frequency_cm-1": 1061, "symmetry": "A″ (∥ b)", "relative_intensity": 0, "raman_active": true, "kinetic_energy": "H 83%, C 16%", "motion": "bends C₂H₈N groups"}, {"frequency_cm-1": 1072, "symmetry": "A′ (⊥ b)", "relative_intensity": 0, "raman_active": true, "kinetic_energy": "H 57%, C 37%", "motion": "bends HCO₂ groups"}, {"frequency_cm-1": 1073, "symmetry": "A″ (∥ b)", "relative_intensity": 0, "raman_active": true, "kinetic_energy": "H 59%, C 36%", "motion": "bends HCO₂ groups"}, {"frequency_cm-1": 1074, "symmetry": "A″ (∥ b)", "relative_intensity": 0, "raman_active": true, "kinetic_energy": "H 58%, C 37%", "motion": "bends HCO₂ groups"}, {"frequency_cm-1": 1074, "symmetry": "A′ (⊥ b)", "relative_intensity": 0, "raman_active": true, "kinetic_energy": "H 57%, C 37%", "motion": "bends HCO₂ groups"}, {"frequency_cm-1": 1075, "symmetry": "A′ (⊥ b)", "relative_intensity": 0, "raman_active": true, "kinetic_energy": "H 57%, C 37%", "motion": "bends HCO₂ groups"}, {"frequency_cm-1": 1075, "symmetry": "A″ (∥ b)", "relative_intensity": 0, "raman_active": true, "kinetic_energy": "H 57%, C 37%", "motion": "bends HCO₂ groups"}, {"frequency_cm-1": 1102, "symmetry": "A′ (⊥ b)", "relative_intensity": 0, "raman_active": true, "kinetic_energy": "H 48%, C 26%, N 26%"}, {"frequency_cm-1": 1103, "symmetry": "A″ (∥ b)", "relative_intensity": 0, "raman_active": true, "kinetic_energy": "H 50%, C 25%, N 25%", "motion": "bends C₂H₈N groups"}, {"frequency_cm-1": 1251, "symmetry": "A′ (⊥ b)", "relative_intensity": 0, "raman_active": true, "kinetic_energy": "H 58%, C 25%, N 17%", "motion": "bends C₂H₈N groups"}, {"frequency_cm-1": 1252, "symmetry": "A″ (∥ b)", "relative_intensity": 0, "raman_active": true, "kinetic_energy": "H 58%, C 25%, N 17%", "motion": "bends C₂H₈N groups"}, {"frequency_cm-1": 1287, "symmetry": "A′ (⊥ b)", "relative_intensity": 0, "raman_active": true, "kinetic_energy": "H 64%, C 19%, N 16%", "motion": "bends C₂H₈N groups"}, {"frequency_cm-1": 1287, "symmetry": "A″ (∥ b)", "relative_intensity": 0, "raman_active": true, "kinetic_energy": "H 64%, C 19%, N 17%", "motion": "bends C₂H₈N groups"}, {"frequency_cm-1": 1367, "symmetry": "A″ (∥ b)", "relative_intensity": 8, "raman_active": true, "kinetic_energy": "O 38%, H 37%, C 25%", "motion": "stretches C–O"}, {"frequency_cm-1": 1368, "symmetry": "A′ (⊥ b)", "relative_intensity": 8, "raman_active": true, "kinetic_energy": "O 40%, H 33%, C 27%", "motion": "stretches C–O"}, {"frequency_cm-1": 1370, "symmetry": "A″ (∥ b)", "relative_intensity": 23, "raman_active": true, "kinetic_energy": "H 41%, O 36%, C 23%", "motion": "stretches C–O"}, {"frequency_cm-1": 1372, "symmetry": "A′ (⊥ b)", "relative_intensity": 7, "raman_active": true, "kinetic_energy": "H 55%, O 29%, C 16%", "motion": "bends HCO₂ groups"}, {"frequency_cm-1": 1380, "symmetry": "A′ (⊥ b)", "relative_intensity": 7, "raman_active": true, "kinetic_energy": "O 55%, C 39%", "motion": "stretches C–O symmetrically"}, {"frequency_cm-1": 1381, "symmetry": "A″ (∥ b)", "relative_intensity": 1, "raman_active": true, "kinetic_energy": "O 52%, C 37%", "motion": "stretches C–O symmetrically"}, {"frequency_cm-1": 1385, "symmetry": "A″ (∥ b)", "relative_intensity": 9, "raman_active": true, "kinetic_energy": "O 40%, H 31%, C 28%", "motion": "stretches C–O symmetrically"}, {"frequency_cm-1": 1387, "symmetry": "A′ (⊥ b)", "relative_intensity": 1, "raman_active": true, "kinetic_energy": "O 38%, H 35%, C 26%", "motion": "stretches C–O symmetrically"}, {"frequency_cm-1": 1390, "symmetry": "A′ (⊥ b)", "relative_intensity": 2, "raman_active": true, "kinetic_energy": "H 77%, O 17%", "motion": "bends HCO₂ groups"}, {"frequency_cm-1": 1392, "symmetry": "A″ (∥ b)", "relative_intensity": 1, "raman_active": true, "kinetic_energy": "H 87%", "motion": "bends HCO₂ groups"}, {"frequency_cm-1": 1394, "symmetry": "A′ (⊥ b)", "relative_intensity": 7, "raman_active": true, "kinetic_energy": "H 62%, O 25%", "motion": "bends HCO₂ groups"}, {"frequency_cm-1": 1397, "symmetry": "A″ (∥ b)", "relative_intensity": 1, "raman_active": true, "kinetic_energy": "H 66%, O 22%", "motion": "bends HCO₂ groups"}, {"frequency_cm-1": 1435, "symmetry": "A″ (∥ b)", "relative_intensity": 0, "raman_active": true, "kinetic_energy": "H 88%", "motion": "bends C₂H₈N groups"}, {"frequency_cm-1": 1435, "symmetry": "A′ (⊥ b)", "relative_intensity": 0, "raman_active": true, "kinetic_energy": "H 88%", "motion": "bends C₂H₈N groups"}, {"frequency_cm-1": 1450, "symmetry": "A′ (⊥ b)", "relative_intensity": 2, "raman_active": true, "kinetic_energy": "H 89%", "motion": "bends C₂H₈N groups"}, {"frequency_cm-1": 1451, "symmetry": "A″ (∥ b)", "relative_intensity": 0, "raman_active": true, "kinetic_energy": "H 89%", "motion": "bends C₂H₈N groups"}, {"frequency_cm-1": 1454, "symmetry": "A″ (∥ b)", "relative_intensity": 0, "raman_active": true, "kinetic_energy": "H 93%", "motion": "bends C₂H₈N groups"}, {"frequency_cm-1": 1457, "symmetry": "A′ (⊥ b)", "relative_intensity": 0, "raman_active": true, "kinetic_energy": "H 93%", "motion": "bends C₂H₈N groups"}, {"frequency_cm-1": 1461, "symmetry": "A″ (∥ b)", "relative_intensity": 0, "raman_active": true, "kinetic_energy": "H 87%", "motion": "bends C₂H₈N groups"}, {"frequency_cm-1": 1462, "symmetry": "A′ (⊥ b)", "relative_intensity": 0, "raman_active": true, "kinetic_energy": "H 87%", "motion": "bends C₂H₈N groups"}, {"frequency_cm-1": 1482, "symmetry": "A″ (∥ b)", "relative_intensity": 1, "raman_active": true, "kinetic_energy": "H 94%", "motion": "bends C₂H₈N groups"}, {"frequency_cm-1": 1483, "symmetry": "A′ (⊥ b)", "relative_intensity": 3, "raman_active": true, "kinetic_energy": "H 94%", "motion": "bends C₂H₈N groups"}, {"frequency_cm-1": 1500, "symmetry": "A′ (⊥ b)", "relative_intensity": 0, "raman_active": true, "kinetic_energy": "H 96%", "motion": "bends C₂H₈N groups"}, {"frequency_cm-1": 1500, "symmetry": "A″ (∥ b)", "relative_intensity": 2, "raman_active": true, "kinetic_energy": "H 96%", "motion": "bends C₂H₈N groups"}, {"frequency_cm-1": 1503, "symmetry": "A′ (⊥ b)", "relative_intensity": 2, "raman_active": true, "kinetic_energy": "H 94%", "motion": "bends C₂H₈N groups"}, {"frequency_cm-1": 1504, "symmetry": "A″ (∥ b)", "relative_intensity": 0, "raman_active": true, "kinetic_energy": "H 94%", "motion": "bends C₂H₈N groups"}, {"frequency_cm-1": 1518, "symmetry": "A′ (⊥ b)", "relative_intensity": 3, "raman_active": true, "kinetic_energy": "H 78%", "motion": "bends C₂H₈N groups"}, {"frequency_cm-1": 1522, "symmetry": "A″ (∥ b)", "relative_intensity": 4, "raman_active": true, "kinetic_energy": "H 82%", "motion": "bends C₂H₈N groups"}, {"frequency_cm-1": 1586, "symmetry": "A″ (∥ b)", "relative_intensity": 0, "raman_active": true, "kinetic_energy": "C 64%, O 21%", "motion": "stretches C–O antisymmetrically"}, {"frequency_cm-1": 1595, "symmetry": "A′ (⊥ b)", "relative_intensity": 14, "raman_active": true, "kinetic_energy": "C 62%, O 20%, H 17%", "motion": "stretches C–O antisymmetrically"}, {"frequency_cm-1": 1600, "symmetry": "A′ (⊥ b)", "relative_intensity": 71, "raman_active": true, "kinetic_energy": "C 68%, O 24%", "motion": "stretches C–O antisymmetrically"}, {"frequency_cm-1": 1615, "symmetry": "A′ (⊥ b)", "relative_intensity": 59, "raman_active": true, "kinetic_energy": "C 62%, O 21%, H 16%", "motion": "stretches C–O antisymmetrically"}, {"frequency_cm-1": 1616, "symmetry": "A″ (∥ b)", "relative_intensity": 77, "raman_active": true, "kinetic_energy": "C 64%, O 23%", "motion": "stretches C–O antisymmetrically"}, {"frequency_cm-1": 1672, "symmetry": "A″ (∥ b)", "relative_intensity": 0, "raman_active": true, "kinetic_energy": "C 57%, O 24%, H 17%", "motion": "stretches C–O antisymmetrically"}, {"frequency_cm-1": 1681, "symmetry": "A″ (∥ b)", "relative_intensity": 4, "raman_active": true, "kinetic_energy": "H 79%", "motion": "bends C₂H₈N groups"}, {"frequency_cm-1": 1682, "symmetry": "A′ (⊥ b)", "relative_intensity": 10, "raman_active": true, "kinetic_energy": "H 90%", "motion": "bends C₂H₈N groups"}, {"frequency_cm-1": 2934, "symmetry": "A′ (⊥ b)", "relative_intensity": 5, "raman_active": true, "kinetic_energy": "H 93%", "motion": "stretches C–H"}, {"frequency_cm-1": 2936, "symmetry": "A″ (∥ b)", "relative_intensity": 5, "raman_active": true, "kinetic_energy": "H 93%", "motion": "stretches C–H"}, {"frequency_cm-1": 2953, "symmetry": "A′ (⊥ b)", "relative_intensity": 0, "raman_active": true, "kinetic_energy": "H 92%", "motion": "stretches C–H"}, {"frequency_cm-1": 2954, "symmetry": "A″ (∥ b)", "relative_intensity": 22, "raman_active": true, "kinetic_energy": "H 92%", "motion": "stretches C–H"}, {"frequency_cm-1": 2975, "symmetry": "A′ (⊥ b)", "relative_intensity": 17, "raman_active": true, "kinetic_energy": "H 92%", "motion": "stretches C–H"}, {"frequency_cm-1": 2977, "symmetry": "A″ (∥ b)", "relative_intensity": 8, "raman_active": true, "kinetic_energy": "H 92%", "motion": "stretches C–H"}, {"frequency_cm-1": 3004, "symmetry": "A′ (⊥ b)", "relative_intensity": 2, "raman_active": true, "kinetic_energy": "H 92%", "motion": "stretches N–H"}, {"frequency_cm-1": 3008, "symmetry": "A″ (∥ b)", "relative_intensity": 100, "raman_active": true, "kinetic_energy": "H 91%", "motion": "stretches N–H"}, {"frequency_cm-1": 3018, "symmetry": "A′ (⊥ b)", "relative_intensity": 61, "raman_active": true, "kinetic_energy": "H 94%", "motion": "stretches N–H"}, {"frequency_cm-1": 3021, "symmetry": "A″ (∥ b)", "relative_intensity": 3, "raman_active": true, "kinetic_energy": "H 94%", "motion": "stretches N–H"}, {"frequency_cm-1": 3059, "symmetry": "A″ (∥ b)", "relative_intensity": 0, "raman_active": true, "kinetic_energy": "H 98%", "motion": "stretches C–H symmetrically"}, {"frequency_cm-1": 3060, "symmetry": "A′ (⊥ b)", "relative_intensity": 0, "raman_active": true, "kinetic_energy": "H 98%", "motion": "stretches C–H symmetrically"}, {"frequency_cm-1": 3068, "symmetry": "A′ (⊥ b)", "relative_intensity": 5, "raman_active": true, "kinetic_energy": "H 97%", "motion": "stretches C–H symmetrically"}, {"frequency_cm-1": 3069, "symmetry": "A″ (∥ b)", "relative_intensity": 0, "raman_active": true, "kinetic_energy": "H 97%", "motion": "stretches C–H symmetrically"}, {"frequency_cm-1": 3155, "symmetry": "A″ (∥ b)", "relative_intensity": 0, "raman_active": true, "kinetic_energy": "H 90%", "motion": "stretches C–H antisymmetrically"}, {"frequency_cm-1": 3155, "symmetry": "A′ (⊥ b)", "relative_intensity": 0, "raman_active": true, "kinetic_energy": "H 90%", "motion": "stretches C–H antisymmetrically"}, {"frequency_cm-1": 3159, "symmetry": "A′ (⊥ b)", "relative_intensity": 0, "raman_active": true, "kinetic_energy": "H 90%", "motion": "stretches C–H antisymmetrically"}, {"frequency_cm-1": 3159, "symmetry": "A″ (∥ b)", "relative_intensity": 0, "raman_active": true, "kinetic_energy": "H 90%", "motion": "stretches C–H antisymmetrically"}, {"frequency_cm-1": 3162, "symmetry": "A″ (∥ b)", "relative_intensity": 0, "raman_active": true, "kinetic_energy": "H 90%", "motion": "stretches C–H antisymmetrically"}, {"frequency_cm-1": 3162, "symmetry": "A′ (⊥ b)", "relative_intensity": 0, "raman_active": true, "kinetic_energy": "H 90%", "motion": "stretches C–H antisymmetrically"}, {"frequency_cm-1": 3168, "symmetry": "A″ (∥ b)", "relative_intensity": 0, "raman_active": true, "kinetic_energy": "H 90%", "motion": "stretches C–H antisymmetrically"}, {"frequency_cm-1": 3168, "symmetry": "A′ (⊥ b)", "relative_intensity": 0, "raman_active": true, "kinetic_energy": "H 90%", "motion": "stretches C–H antisymmetrically"}]}, "structure": {"cell": {"a": 14.338, "b": 8.313, "c": 8.728, "beta": 121.8}, "sites": [["N", "4a", 0.0039, 0.1976, 0.0073], ["H", "4a", 0.0116, 0.3926, 0.8612], ["H", "4a", 0.0631, 0.2072, 0.8339], ["H", "4a", 0.0535, 0.336, 0.5186], ["H", "4a", 0.114, 0.3622, 0.199], ["H", "4a", 0.1129, 0.1676, 0.2863], ["H", "4a", 0.1766, 0.1968, 0.1595], ["H", "4a", 0.2701, 0.0425, 1.0295], ["H", "4a", 0.2964, 0.4369, 0.4468], ["H", "4a", 0.4179, 0.2626, 0.2275], ["H", "4a", 0.4418, 0.2531, 0.5212], ["H", "4a", 0.4914, 0.4265, 0.49], ["Mn", "4a", 0.3025, 0.2514, 0.7679], ["C", "4a", 0.0544, 0.2031, 0.5201], ["C", "4a", 0.1094, 0.2331, 0.1755], ["C", "4a", 0.2655, 0.4752, 0.005], ["C", "4a", 0.3298, 0.0281, 0.514], ["C", "4a", 0.4984, 0.2368, 0.3451], ["O", "4a", 0.1448, 0.1317, 0.6037], ["O", "4a", 0.2515, 0.3331, 0.948], ["O", "4a", 0.2467, 0.4752, 0.622], ["O", "4a", 0.3572, 0.1644, 0.5899], ["O", "4a", 0.3663, 0.03, 0.9237], ["O", "4a", 0.4629, 0.3682, 0.9358]], "relaxed_in": "r²SCAN+U+rVV10 (U = 1.7 eV on Mn)", "starting_structure": "a measured one from the Crystallography Open Database"}, "ground_state": {"method": "r²SCAN+U+rVV10", "program": "dft", "energy_above_hull_meV_per_atom": 120, "magnetic_order": "antiferromagnetic"}, "notes_on_the_results": {"notes": ["The Born charges, as means over directions and each element's atoms, are −0.66 for N, 0.13 for H, 2.50 for Mn, 1.04 for C and −1.41 for O. A line's dipole needn't follow from the mean Born charges, since their principal values run from −0.97 to −0.38 for N, from −0.30 to 1.32 for H, from 0.03 to 3.28 for C and from −2.62 to −0.59 for O.", "The lowest vibration at Γ, at 52 cm⁻¹, is too near zero to tell whether the crystal would distort.", "The remaining notes are on the crystal's structure and ground state.", "In rougher runs, whose k-points may differ, another magnetic order lies only 2.3 meV per Mn above the one that is given, and has a gap in r²SCAN+U+rVV10 that is about 0.4 eV narrower."]}, "run_times": {"this_property": ["r²SCAN+U+rVV10 finite-difference Γ-point phonons with their ground state (48 atoms, 24 k-points, spin-polarised): 59 min on 16 vCPUs (AMD EPYC).", "r²SCAN+U+rVV10 single point with Berry-phase polarisation, 145 runs (48 atoms, 3×3×3 k-mesh, spin-polarised): 12 to 43 s each on 16 vCPUs, summing to 46 min.", "HSE06 single point (48 atoms, 6 k-points, spin-polarised): 43 s on 16 vCPUs (AMD EPYC).", "HSE06 DFPT permittivity and Born charges with their ground state (48 atoms, 6 k-points, further k-points of its own for the field's response, spin-polarised): 9.5 min on 32 vCPUs (Intel Xeon).", "Together these used 33 vCPU-hours."]}}